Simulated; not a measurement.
{"formula": "IrF5", "space_group": "C2/c", "property": "electronic permittivity and Born charges", "method": {"name": "HSE06 perturbation theory, with the ions held, on the structure from r²SCAN+rVV10, in its magnetic order", "program": "dft", "known_error": "In our tests of HSE06 on 15 magnetic insulators, beside four in which it gave no value or didn't finish, the electronic permittivity was typically 6% from the measured one, and no crystal's mean error was much over 10%, except in two compounds of Eu, whose values were 20 and 51% too high, but no tested crystal was made of layers or chains or had a moment on a 4d or 5d metal."}, "notes": ["The indices and the reflectance, at normal incidence, hold well below the gap and above the vibrations, and the polarisability is by Clausius and Mossotti's relation. A single permittivity is a mean over directions, and the single index and the reflectance follow from the mean electronic permittivity. The principal indices are listed lowest first, and the birefringence is their spread.", "Tensors have x along a and y in the plane of a and b, and a Born tensor is that of the atom at its site's listed position, with a row for each direction of the field. An element's sites are numbered in the structure's order.", "The structure's stability wasn't tested in HSE06.", "The values leave out spin–orbit coupling.", "The remaining notes are on the crystal's structure and ground state.", "Without a U, the gap in r²SCAN+rVV10 of a compound with moments on an open d shell can be several times too narrow.", "The magnetic orders were compared without spin–orbit coupling, which is strong on Ir, and can change which is lowest.", "r²SCAN+rVV10 can choose the wrong magnetic order, or give one to a crystal that really has none."], "caution": "Some of these results are doubtful; see the notes after them.", "structure": {"cell": {"a": 9.515, "b": 4.793, "c": 7.165, "beta": 112.44}, "sites": [["Ir", "4a", 0, 0, 0], ["F", "4e", 0, 0.1725, 0.25], ["F", "8f", 0.0955, 0.3181, 0.9514], ["F", "8f", 0.1923, 0.1423, 0.6393]], "relaxed_in": "r²SCAN+rVV10", "starting_structure": "a calculated one from the Alexandria database"}, "values": {"electronic_permittivity": 3.06, "refractive_index": 1.75, "principal_refractive_indices": [1.651, 1.741, 1.851], "birefringence": 0.2, "reflectance_below_the_gap": 0.074, "electronic_polarisability_Å3_per_formula_unit": 7.34, "electronic_permittivity_tensor": [[3.09, 0, -0.14], [0, 2.73, 0], [-0.14, 0, 3.37]], "born_charges_e": [{"site": "Ir", "mean": 4.34, "tensor": [[4.48, -0.06, -0.04], [0.2, 3.87, -0.2], [-0.02, 0.24, 4.66]]}, {"site": "F1", "mean": -1.06, "tensor": [[-0.62, 0, 0.84], [0, -0.25, 0], [0.8, 0, -2.31]]}, {"site": "F2", "mean": -0.82, "tensor": [[-0.75, -0.57, 0.09], [-0.53, -1.26, 0.12], [0.09, 0.19, -0.47]]}, {"site": "F3", "mean": -0.81, "tensor": [[-1.18, -0.38, -0.49], [-0.34, -0.55, -0.22], [-0.48, -0.27, -0.71]]}]}, "ground_state": {"method": "r²SCAN+rVV10", "program": "dft", "energy_above_hull_meV_per_atom": 36, "magnetic_order": "antiferromagnetic"}, "notes_on_the_results": {"notes": ["Where the gap without exact exchange is narrow or closed, as it is here, HSE06's electronic permittivity can be far off.", "The remaining notes are on the crystal's structure and ground state.", "By the formula's charges, its Ir has four 5d electrons, and in an octahedron spin–orbit coupling usually leaves such an ion with no moment (J = 0). So the real crystal may well have no moments on Ir, and no order of them. In our tests K₂OsBr₆ and Ba₂YIrO₆ kept their moments even with the coupling, though both are really non-magnetic (Warzanowski et al., doi:10.1103/PhysRevB.108.125120, 2023; and Hammerath et al., arXiv:1707.06027, 2017)."]}, "run_times": {"this_property": ["HSE06 single point (24 atoms, 36 k-points, spin-polarised): 98 s on 16 vCPUs (Intel Xeon).", "HSE06 DFPT permittivity and Born charges with their ground state (24 atoms, 36 k-points, further k-points of its own for the field's response, spin-polarised): 22 min on 32 vCPUs (Intel Xeon).", "Together these used 12 vCPU-hours."]}}